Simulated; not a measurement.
{"formula": "Ta2NiZn3", "space_group": "P6_3/mmc", "property": "magnetic ground state among collinear orders", "method": {"name": "r²SCAN", "program": "dft", "known_error": "On metals of V to Ni other than oxides and halides in our tests, it told rightly whether a magnet has a net moment or is an antiferromagnet in 82 of 96, made strong magnets' net moments 14% too large on average, and gave moments to 13 of 22 that have no magnetic order. Its competing phases and elements may have used any of our builds. Put on one zero, their energies agreed within 0.13 meV per atom in nine of ten, but about one magnetic run in fifty ended in another state."}, "notes": ["The moments are spins alone, and a site's is that within a sphere whose radius is about 0.4 of its atom's shortest bond.", "The values with spin–orbit coupling rest on a further run, with no atom moved and the spins started along c. All the others leave it out.", "Moments that are too large can reverse the polarisation's sign, as they do in iron.", "In our tests r²SCAN made most magnetic metals' net moments too large, a few by over half. A weak moment can be several times too large, and even a large one may not be real."], "caution": "Some of these results are doubtful; see the notes after them.", "structure": {"cell": {"a": 4.944, "c": 7.964}, "sites": [["Ta", "4f", "1/3", "2/3", 0.0628], ["Ni", "2a", 0, 0, 0], ["Zn", "6h", 0.8316, 0.6632, 0.25]], "relaxed_in": "r²SCAN", "starting_structure": "a calculated one from the Alexandria database"}, "values": {"magnetic_order": "ferromagnetic", "kind_of_order_is_decided_in_this_method": true, "net_moment_μB_per_formula_unit": 1.28, "magnetisation_T": 0.18, "site_moments_μB": {"Ta": 0.32, "Ni": 0.42}, "spin_polarisation_at_fermi_level_percent": -25, "with_spin_orbit": {"sizes_of_spin_moments_μB": {"Ta": 0.27, "Ni": 0.36}, "net_spin_moment_μB_per_formula_unit": 1.07}, "without_it_on_the_same_k_points": {"sizes_of_spin_moments_μB": {"Ta": 0.28, "Ni": 0.36}, "net_spin_moment_μB_per_formula_unit": 1.1}, "list_of_orders": [{"order": "parallel spins", "energy_meV_per_magnetic_atom": 0}, {"order": "spins opposed in half of the Ta–Ta pairs at 2.98 Å", "energy_meV_per_magnetic_atom": 10.8}, {"order": "spins opposed in all of the Ta–Ta pairs at 2.98 Å", "energy_meV_per_magnetic_atom": 12.4}, {"order": "no moments", "energy_meV_per_magnetic_atom": 15.9}]}, "ground_state": {"method": "r²SCAN", "program": "dft", "energy_above_hull_meV_per_atom": 40}, "notes_on_the_results": {"notes": ["By their coarse meshes of k-points, the list's energies can be several meV off.", "The polarisation is averaged over about 0.1 eV, and is negative since it favours the minority spin.", "DFT often gives a metal weak moments that the real one lacks, so this one's may not be real.", "This is the lowest state found from 15 collinear starts. The list's distances and energies, per Ta or Ni atom, are from rougher runs with fewer k-points, on the structure relaxed from parallel spins. With the full k-points, and relaxed only where that promised a gain, the best other state lies 9.9 meV per Ta or Ni atom higher."]}}